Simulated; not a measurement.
{"formula": "HfGa2", "space_group": "I4_1/amd", "property": "phonon spectrum", "method": {"name": "harmonic phonons by finite displacements in r²SCAN", "program": "The DFT code for the forces and phonopy 4.13 for the interpolation, with our own scripts for the force constants and sums", "known_error": "In our tests on crystals that r²SCAN makes metals without moments, the entropy at 298 K was typically 2% from the measured one and at worst 13% too low (13 crystals), the highest optical frequency at Γ, without any longitudinal shift, typically 4% and at worst 14% (14), and the zone's boundary wasn't tested."}, "notes": ["The force constants are from frozen waves at 10 distinct wavevectors, on a superlattice that is at least 11 Å across.", "The electrons are smeared by 0.15 eV, which weakens any anomaly that comes from the Fermi surface.", "The sums over the modes are given whether or not the crystal survives to each temperature, and leave out anharmonicity, thermal expansion and the electrons' part.", "The k-points can move a metal's low modes far: in our tests a denser mesh raised one by half in one metal, and made a large imaginary one real in another.", "An instability that the Fermi surface causes between the calculated wavevectors could be missed, as could a weak one to a uniform strain.", "The Debye temperature is that of a Debye spectrum with the same mean frequency, and can lie far from the usual one, which rests on the sound waves.", "The dispersion's lines are in the reciprocal axes of the conventional cell, and run from Γ up to the wave that doubles the primitive cell.", "Wavevectors q are in the reciprocal axes of the conventional cell.", "The values leave out spin–orbit coupling."], "structure": {"origin_choice": 2, "cell": {"a": 4.032, "c": 25.369}, "sites": [["Hf", "8e", 0, 0.25, 0.2997], ["Ga", "8e", 0, 0.25, 0.1242], ["Ga", "8e", 0, 0.25, 0.7865]], "relaxed_in": "r²SCAN", "starting_structure": "a measured one from the Crystallography Open Database"}, "values": {"has_imaginary_modes": false, "highest_frequency_cm-1": 243, "optical_frequencies_at_gamma_cm-1": [66, 66, 68, 68, 94, 101, 107, 107, 110, 110, 117, 117, 127, 136, 141, 145, 167, 167, 168, 171, 172, 178, 178, 196, 196, 196, 196, 202, 210, 222, 222, 223, 223], "frequencies_at_zone_boundary_cm-1": {"q = (0, 0, 1)": [33, 33, 36, 36, 55, 55, 95, 95, 96, 96, 110, 110, 116, 116, 116, 116, 140, 140, 158, 158, 167, 167, 171, 171, 181, 181, 187, 187, 203, 203, 206, 206, 219, 219, 224, 224], "q = (1/2, 1/2, 0)": [45, 45, 76, 76, 76, 76, 98, 98, 98, 98, 106, 106, 110, 110, 121, 121, 128, 128, 158, 158, 166, 166, 166, 166, 173, 173, 197, 197, 198, 198, 212, 212, 213, 213, 243, 243], "q = (1/2, 0, 1/2)": [79, 88, 91, 92, 100, 100, 103, 108, 109, 110, 112, 112, 113, 123, 126, 129, 133, 134, 138, 146, 155, 168, 169, 169, 181, 183, 184, 186, 192, 193, 197, 199, 213, 214, 218, 222]}, "dispersion_cm-1": {"(ζ, 0, 0)": {"ζ = 0": [0, 0, 0, 66, 66, 68, 68, 94, 101, 107, 107, 111, 111, 117, 117, 127, 136, 141, 145, 167, 167, 168, 171, 172, 178, 178, 196, 196, 196, 196, 202, 210, 222, 222, 223, 223], "ζ = 1/2": [79, 88, 90, 94, 98, 99, 105, 108, 108, 110, 111, 112, 112, 124, 126, 128, 133, 134, 138, 146, 155, 169, 169, 169, 181, 183, 184, 186, 191, 195, 196, 199, 213, 214, 218, 222], "ζ = 1": [33, 33, 36, 36, 55, 55, 95, 95, 96, 96, 110, 110, 116, 116, 116, 116, 140, 140, 158, 158, 167, 167, 171, 171, 181, 181, 187, 187, 203, 203, 206, 206, 219, 219, 224, 224]}, "(ζ, ζ, 0)": {"ζ = 0": [0, 0, 0, 66, 66, 68, 68, 94, 101, 107, 107, 111, 111, 117, 117, 127, 136, 141, 145, 167, 167, 168, 171, 172, 178, 178, 196, 196, 196, 196, 202, 210, 222, 222, 223, 223], "ζ = 1/4": [63, 72, 77, 78, 78, 83, 89, 100, 102, 106, 108, 116, 119, 124, 126, 132, 135, 139, 141, 142, 163, 167, 169, 169, 175, 178, 183, 186, 197, 203, 205, 206, 209, 211, 230, 230], "ζ = 1/2": [45, 45, 76, 76, 76, 76, 98, 98, 98, 98, 106, 106, 110, 110, 121, 121, 128, 128, 158, 158, 166, 166, 166, 166, 173, 173, 197, 197, 198, 198, 212, 212, 213, 213, 243, 243]}, "(0, 0, ζ)": {"ζ = 0": [0, 0, 0, 66, 66, 68, 68, 94, 101, 107, 107, 111, 111, 117, 117, 127, 136, 141, 145, 167, 167, 168, 171, 172, 178, 178, 196, 196, 196, 196, 202, 210, 222, 222, 223, 223], "ζ = 1/2": [17, 17, 28, 51, 51, 79, 82, 82, 104, 104, 108, 111, 111, 117, 117, 123, 137, 140, 149, 165, 167, 167, 171, 171, 179, 179, 191, 191, 201, 201, 203, 209, 220, 220, 224, 224], "ζ = 1": [33, 33, 36, 36, 55, 55, 95, 95, 96, 96, 110, 110, 116, 116, 116, 116, 140, 140, 158, 158, 167, 167, 171, 171, 181, 181, 187, 187, 203, 203, 206, 206, 219, 219, 224, 224]}}, "density_of_states": {"bin_width_cm-1": 20, "percent_of_modes": [0, 0, 2, 8, 11, 16, 13, 6, 14, 13, 12, 5, 0]}, "mean_frequency_cm-1": 145, "mean_frequency_by_element_cm-1": {"Hf": 122, "Ga": 156}, "debye_temperature_of_the_mean_frequency_K": 277, "widest_gap_cm-1": 0, "zero_point_energy_meV_per_atom": 26.9, "vibrational_free_energy_meV_per_atom": {"50 K": 26, "100 K": 22, "200 K": 1, "298 K": -31, "600 K": -174, "1000 K": -423}, "vibrational_entropy_J_per_K_mol_atoms": {"50 K": 3.7, "100 K": 12.7, "200 K": 26.8, "298 K": 36.2, "600 K": 53.2, "1000 K": 65.8}, "isochoric_heat_capacity_J_per_K_mol_atoms": {"50 K": 8.3, "100 K": 17.5, "200 K": 22.6, "298 K": 23.9, "600 K": 24.7, "1000 K": 24.8}, "isochoric_specific_heat_at_298_K_J_per_g_K": 0.225, "mean_on_site_force_constant_N_per_m": {"Hf": 179, "Ga": 109}, "rms_displacement_along_one_axis_at_298_K_Å": {"Hf": 0.066, "Ga": 0.083}, "rms_displacement_along_one_axis_at_0_K_Å": {"Hf": 0.03, "Ga": 0.042}, "rms_displacement_by_axis_at_298_K_Å": {"Hf": {"c": 0.064, "perpendicular to c": 0.067}, "Ga": {"c": 0.084, "perpendicular to c": 0.083}}}, "ground_state": {"method": "r²SCAN", "program": "dft", "energy_above_hull_meV_per_atom": 0, "magnetic_order": "none"}, "notes_on_the_results": {"notes": ["The zone's boundary is listed only where a wave doubles the cell. The softest mode there has 54% of its kinetic energy on Hf and 46% on Ga, and moves the atoms mostly perpendicular to c.", "The spectrum has no gap wider than 6 cm⁻¹."]}, "run_times": {"this_property": ["r²SCAN single point (12 atoms, 576 k-points): 28 s on 4 vCPUs (AMD EPYC).", "r²SCAN single point, 60 runs: from 41 s (12 atoms, 576 k-points) to 5.1 min (48 atoms, 144 k-points) on 16 vCPUs (AMD EPYC), summing to 2.9 h.", "phonopy, phonon spectrum and thermal properties from given force constants (12 atoms): 1 s on 4 vCPUs (AMD EPYC).", "phonopy, phonon density of states from given force constants (12 atoms): 2 s on 4 vCPUs (AMD EPYC).", "phonopy, phonon dispersion from given force constants (12 atoms): 2 s on 4 vCPUs (AMD EPYC).", "Together these used 46 vCPU-hours."]}}